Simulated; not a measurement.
{"formula": "BiMg2O2(AsO4)", "space_group": "Cmcm", "property": "effective masses", "method": {"name": "r²SCAN without spin–orbit coupling or phonons, as the bare bands' conductivity masses, averaged over each edge's carriers at 300 K", "program": "The DFT code and BoltzTraP2 26.3.1"}, "notes": ["A carrier's mass is the harmonic mean over directions.", "The distance to the next band is the least at one k-point, among the states within 0.1 eV of the edge.", "Spin–orbit coupling on its heavy atoms can change the masses markedly.", "Coordinates of k are in the reciprocal axes of the conventional cell.", "The remaining notes are on the crystal's structure and ground state.", "With spin–orbit coupling a gap in r²SCAN is usually too narrow, so it needn't be nearer the real one than the gap without."], "caution": "Some of these results are doubtful; see the notes after them.", "structure": {"cell": {"a": 7.894, "b": 12.277, "c": 5.399}, "sites": [["Bi", "4c", 0, 0.0931, 0.25], ["Mg", "8g", 0.1952, 0.4081, 0.25], ["As", "4c", 0, 0.6982, 0.25], ["O", "8e", 0.1695, 0, 0], ["O", "8f", 0, 0.3825, 0.0051], ["O", "8g", 0.1759, 0.7729, 0.25]], "relaxed_in": "r²SCAN", "starting_structure": "a calculated one from the Materials Project"}, "values": {"electron_mass_mₑ": 0.88, "electron_masses_by_direction_mₑ": {"along c": 0.44, "along a": 0.89, "along b": 47}, "electron_density_of_states_mass_mₑ": 2.2, "effective_density_of_conduction_states_at_300_K_per_cm3": 8.4e+19, "conduction_bottom_at": "near k = (0.5, 0, 0)", "distance_to_the_next_conduction_band_eV": 0.93, "hole_mass_mₑ": 3.4, "hole_masses_by_direction_mₑ": {"along a": 1.6, "along c": 4.5, "along b": 17}, "hole_density_of_states_mass_mₑ": 7.0, "effective_density_of_valence_states_at_300_K_per_cm3": 4.6e+20, "valence_top_at": "near k = (0.5, 0, 0)", "distance_to_the_next_valence_band_eV": 0.0}, "ground_state": {"method": "r²SCAN", "program": "dft", "energy_above_hull_meV_per_atom": 12, "magnetic_order": "none"}, "notes_on_the_results": {"notes": ["The remaining notes are on the crystal's structure and ground state.", "Without spin–orbit coupling, a wide gap in r²SCAN of an oxide of Bi is typically within about 10% of the measured edge of absorption."], "on_the_method": {"known_error": "We have no test on bands as narrow as its holes', whose masses depend strongly on the functional, and whose real carriers often hop as small polarons."}}, "run_times": {"this_property": ["r²SCAN single point with band energies, 5 runs (20 atoms, 48 k-points): from 8 s (bands at 45 k-points) to 35 s (bands at 238 k-points) on 16 vCPUs, summing to 1.7 min.", "r²SCAN single point with band energies (20 atoms, 48 k-points, bands at 2 k-points): 9 s on 4 vCPUs (AMD EPYC).", "BoltzTraP2, band interpolation and Boltzmann transport (20 atoms, 7 bands, 506 irreducible k-points): 5 s on 4 vCPUs (AMD EPYC).", "Together these used 28 vCPU-minutes."]}}